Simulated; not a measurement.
{"film": "amorphous In–Ga–Zn oxide (In:Ga:Zn = 1:1:2)", "defect": "one H in an oxygen vacancy", "method": "Plane-wave PAW DFT in VASP 6.6.1, with the potentials In_d, Ga_d_GW, Zn, O and H, at 450 eV, in a periodic amorphous cell of about 72 metal atoms, made self-consistent at the one k-point (¼, ¼, ¼). Each run begins with a rough one in PBEsol, which in a charged cell gives a BRMIX warning, as it starts from neutral atoms. Every run is a single point at a structure that r²SCAN relaxed in our DFT code, in a cell that a learned potential had quenched. A defect's structure is a minimum from a search about one site. It needn't be the lowest there, nor its charge the stable one. The cell has one defect for about 100 O, and a uniform background cancels any charge. Its O are matched to the perfect film's by the least movement, which also names any vacant site, and a distance from the defect is from the nearest of that site and its H. r²SCAN and LAK are meta-GGAs, and HSE06 is a screened hybrid. A shift is a core electron's binding energy, as XPS sees it, less its element's mean in the perfect cell. An initial-state shift has no hole, and is that of the depth of r²SCAN's 1s level, for the metals too. A shift with the hole comes from the cost in total energy of taking an electron from one atom's O 1s, In 3d, Ga 2p or Zn 2p shell and out of the cell, while the valence electrons relax, without spin, and the atoms and the other core electrons are held. That cost less the 1s level's depth is set against its mean over eight O, or two atoms of that metal, drawn at random from the perfect cell, and the difference is added to the initial-state shift. A defect's cell is aligned with the perfect one on the levels of the half of the atoms that lie furthest from the defect. The atoms described are any hydroxyl's O, the nearest metal to any H on metal and, where electrons are trapped, the nearby metal or pair of metals whose spheres gain most s electrons in r²SCAN. Beside an H, those must also match the metals that hold the electrons in our DFT code. If that leaves no O or no metal, the most changed one is added, which is that within 4 Å whose 1s level the defect moves most, up or down. In, Ga and Zn count as bonded to O within 2.65, 2.35 and 2.5 Å, and to H within 2.45, 2.2 and 2.25, and H to O within 1.3.", "film's_making": "The film is modelled by 8 cubic, periodic and stoichiometric cells of 162 atoms, with no surface and no hydrogen of their own. A learned potential cooled each from a melt, at 30 K/ps from 1,900 to 700 K, at no pressure. Most compositions were cooled more slowly, but those like this one then tend to crystallise. r²SCAN relaxed the cells to zero pressure, though a cube keeps a shear stress of about 1 GPa, and aged them: it put a vacancy (neutral, and +2) or a proton at each O, or a hydride beside each metal atom, relaxed, undid that and relaxed again, and kept any form that was over 0.04 eV lower with no O–O or metal–metal bond. A wider search can still find lower ones. A sputtered or ALD film isn't made so, and its structure may differ.", "known_errors": "An initial-state shift can have the wrong sign beside a defect: in our first 450 or so defects, r²SCAN's hole added 0.4 to 1.0 eV at a hydroxyl, and took 0.3 to 1.0 eV from a metal with trapped electrons, 0.2 ± 0.1 from a hydride's metal and 0.1 ± 0.2 from an O beside a vacancy. Beside a charged defect that was alone, with no free carriers, the shifts would be roughly 0.2 eV higher for each positive charge and lower for each negative one, which can be 100% of them, and that isn't added. The few drawn atoms leave the zero of the shifts with a hole unsure by about 0.04 eV, or 8% of a shift of 0.5 eV. In five defects' cells, a cutoff of 600 eV or four k-points moved r²SCAN's shifts by at most 0.01 eV, or 2% of their mean size. Between gases, such shifts were within about 5% of those of PySCF with all electrons, though each metal had only two or three gases. No larger cell was tried, and no second code has repeated a film.", "lab_check": "Against hydroxyls' measured O 1s shifts in eight crystalline hydroxides and oxyhydroxides, r²SCAN's were 14% (0.16 eV) off on average, mostly too small, which passes our bar of 25%. LAK's and HSE06's were 12% off. In amorphous InGaZnO₄, ZnGa₂O₄ and ZnAl₂O₄, seven separations of O 1s from a metal's line, less the same in that metal's own oxide, were 92% (0.23 eV) off in r²SCAN, which misses that bar, though the sources themselves scatter by 0.1 to 0.3 eV. The shifts of metal–metal bonds in GaSe and InSe had the right sign and were 33% too small, but are too few for a test. No shift at a vacancy or a hydride was checked.", "series": "XPS shifts: single H atoms in oxygen vacancies in amorphous In–Ga–Zn oxide (In:Ga:Zn = 1:1:2)", "cell": {"name": "cell 7, site 125", "atoms_with_no_defect": "In18 Ga18 Zn36 O90", "side_Å": 12.91, "film's_density_g/cm³": 5.67}, "charge": "−1", "hydrogen_is": "H on metal", "metals_about_the_vacant_site_in_the_perfect_film": "InZn2", "atoms_within_4_Å_of_the_defect_or_described_below,_by_their_numbers_in_this_cell,_xyz_in_Å": "the vacant site: -3.80 0.10 2.91; H 161: 0.00 0.00 0.00; In 2: -3.30 0.47 1.68; Zn 39: 0.46 -0.02 1.64; Zn 50: -0.93 -1.49 0.00; Zn 41: -5.21 1.39 3.32; Zn 53: -1.85 -0.83 4.07; O 112: -1.35 0.22 2.47; O 159: 0.58 -2.01 1.51; O 130: 6.33 -0.27 2.72; O 106: -1.97 1.01 4.85; O 74: -1.41 -1.10 -2.24; O 157: -2.86 -1.64 0.65; Zn 40: -6.03 -1.98 3.50; O 120: -2.66 1.70 0.09; Zn 70: -6.24 -0.08 0.69; O 103: -4.92 3.19 2.39; O 96: -2.00 -2.70 3.24; O 99: 3.10 -0.58 1.17; Ga 24: -3.11 -3.08 1.83; O 150: -5.71 2.11 5.04; O 90: 1.00 1.08 3.18; Ga 18: -0.79 1.80 3.57; O 151: 2.79 1.67 -1.34; O 93: -0.68 -3.36 -0.83; O 107: 1.27 -2.08 -2.59; Ga 25: -1.38 0.36 -3.31; O 109: -5.34 1.33 -0.14; O 133: -1.60 3.02 2.39; Ga 29: -1.77 3.21 0.54; O 113: -4.85 -3.43 2.47; Ga 30: 3.69 0.45 -0.27; Ga 31: -0.52 -2.64 -2.58; O 88: -2.44 -1.88 5.76; O 125: -5.31 -2.40 5.26; O 160: 0.54 0.80 -3.63; In 0: 2.59 -2.66 1.14; O 97: -0.49 3.83 -0.60", "about_this_form": ["Its H is bonded as at charge +1, and metals nearby trap the two further electrons. Except in Ga-rich films with no In, such forms nearly always lie over their site's form at +1 in HSE06, even with the Fermi level at the conduction edge."], "atoms": [{"line": "O 1s of atom 109", "is": "the most changed O within 4 Å", "neighbours_(and_how_many_O_each_metal_has)": "Zn at 1.88 Å (4 O), Zn at 1.88 Å (4 O), Zn at 1.94 Å (4 O)", "from_the_defect_Å": 3.63, "in_the_perfect_film": "Zn at 1.88 Å (4 O), Zn at 1.98 Å (4 O), Zn at 2.01 Å (4 O), In at 2.27 Å (5 O)", "moved_from_there_Å": 0.63, "initial-state_shift_in_r²SCAN_eV": -0.88, "of_which_the_change_from_the_perfect_film_eV": -0.76, "shift_with_the_hole_eV": {"r²SCAN": -1.07, "LAK": -1.1, "HSE06": -1.17}}, {"line": "Zn 2p of atom 39", "is": "the nearest metal to an H on metal", "neighbours": "O at 1.97, 1.99 and 2.01 Å; H at 1.70 Å; nearest metal Zn at 2.60 Å", "from_the_defect_Å": 1.7, "in_the_perfect_film": "O at 1.94, 1.94, 1.97 and 2.20 Å; nearest metal Zn at 2.81 Å", "moved_from_there_Å": 0.37, "initial-state_shift_in_r²SCAN_eV": 0.27, "of_which_the_change_from_the_perfect_film_eV": 0.05, "shift_with_the_hole_eV": {"r²SCAN": -0.01, "LAK": -0.04, "HSE06": -0.01}}, {"line": "In 3d of atom 2", "is": "a metal with a share of the trapped electrons", "neighbours": "O at 2.11, 2.12 and 2.39 Å; nearest metal Zn at 2.68 Å", "from_the_defect_Å": 1.38, "in_the_perfect_film": "O at 2.06, 2.09, 2.15, 2.27 and 2.30 Å; nearest metal Zn at 3.02 Å", "moved_from_there_Å": 0.71, "s_electrons_gained_in_r²SCAN": 0.2, "initial-state_shift_in_r²SCAN_eV": 0.06, "of_which_the_change_from_the_perfect_film_eV": -0.03, "shift_with_the_hole_eV": {"r²SCAN": -0.6, "LAK": -0.59, "HSE06": -0.64}}, {"line": "Zn 2p of atom 41", "is": "a metal with a share of the trapped electrons", "neighbours": "O at 1.94, 2.05 and 2.23 Å; nearest metal In at 2.68 Å", "from_the_defect_Å": 1.95, "in_the_perfect_film": "O at 1.91, 1.93, 2.06 and 2.27 Å; nearest metal Zn at 3.20 Å", "moved_from_there_Å": 0.06, "s_electrons_gained_in_r²SCAN": 0.05, "initial-state_shift_in_r²SCAN_eV": 0.68, "of_which_the_change_from_the_perfect_film_eV": 0.56, "shift_with_the_hole_eV": {"r²SCAN": 0.06, "LAK": 0.03, "HSE06": 0.05}}], "other_atoms_within_4_Å": {"columns": "the atom (and its neighbours), its distance from the defect in Å, its initial-state shift in r²SCAN, and the change in that from the perfect film, in eV", "rows": ["Zn 50 (4 O and 1 H, was 4 O) 1.75 0.57 0.51", "Zn 53 (5 O, was 4 O) 2.45 -0.15 -0.38", "O 112 (InGaZn2, was InZn2) 2.49 -0.71 -0.10", "O 159 (In2Zn2) 2.58 -0.39 -0.21", "O 130 (InZn3) 2.81 0.40 -0.03", "O 106 (InGaZn) 2.82 -0.35 -0.50", "O 74 (Ga2Zn, was Ga2) 2.87 -0.18 0.26", "O 157 (InGaZn2) 3.01 0.46 0.21", "Zn 40 (4 O) 3.10 0.24 0.10", "O 120 (InGaZn, was InGaZn2) 3.16 -0.66 -0.18", "Zn 70 (4 O) 3.31 0.23 0.03", "O 103 (InZn3) 3.32 -0.21 -0.21", "O 96 (InGaZn2) 3.34 0.04 -0.19", "O 99 (In2Ga, was In2GaZn) 3.36 0.36 -0.53", "Ga 24 (4 O) 3.43 0.35 0.02", "O 150 (In3Zn) 3.50 -0.34 0.09", "O 90 (Ga2Zn) 3.50 -0.20 -0.62", "Ga 18 (5 O, was 4 O) 3.52 -0.47 -0.45", "O 151 (Ga2Zn) 3.52 0.56 0.00", "O 93 (Ga2Zn2) 3.53 0.37 -0.06", "O 107 (Ga2Zn) 3.56 0.24 0.00", "Ga 25 (4 O) 3.60 0.03 0.05", "O 133 (InGa2) 3.69 -0.20 -0.65", "Ga 29 (4 O) 3.70 -0.07 -0.06", "O 113 (GaZn3) 3.71 0.56 0.01", "Ga 30 (4 O) 3.73 0.26 -0.10", "Ga 31 (4 O) 3.73 -0.02 0.12", "O 88 (GaZn3) 3.73 0.21 0.01", "O 125 (GaZn2) 3.75 -0.32 0.14", "O 160 (Ga2Zn2) 3.76 0.82 0.04", "In 0 (5 O, was 6 O) 3.88 0.28 -0.20", "O 97 (InGaZn) 3.91 0.05 -0.04"]}, "initial-state_shifts_in_r²SCAN_of_the_cell's_89_O": {"mean_change_from_the_perfect_film_of_the_22_within_4_Å_eV": -0.15, "greatest_eV": {"here": 0.82, "at_the_same_sites_in_the_perfect_film": 0.88}, "number_over_+0.8_eV": {"here": 1, "at_the_same_sites_in_the_perfect_film": 2}}, "rough_addition_to_the_shifts_beside_the_defect_if_it_were_alone,_with_no_background_or_free_carriers,_as_a_point_charge_in_the_film's_calculated_static_permittivity_eV": -0.23, "mean_seconds_for_one_hole_on_16_vCPUs,_with_the_last_two_starting_from_r²SCAN's_orbitals": {"the start in PBEsol": 273, "r²SCAN": 477, "LAK": 501, "HSE06": 2525}, "run_times": ["r²SCAN ground state, with core levels and field gradients, in VASP, 2 runs (162 atoms): 535 to 710 s each on 16 vCPUs (AMD EPYC, Intel Xeon).", "single points with a core hole in r²SCAN, then LAK, then HSE06, in VASP, 4 runs (162 atoms): 3,569 to 4,009 s each on 16 vCPUs (AMD EPYC, Intel Xeon).", "LAK ground state, with core levels and field gradients, in VASP (162 atoms): 538 s on 16 vCPUs (AMD EPYC).", "HSE06 ground state, with core levels and field gradients, in VASP (162 atoms): 2,820 s on 16 vCPUs (Intel Xeon)."]}